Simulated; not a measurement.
{"stack_from_the_bottom_up": "Cu(111) | Ti-terminated C49 TiSi2(010)", "subject": "The electrical resistance and the adhesion of a clean, sharp join of two conductors, as at the floor of a via in a chip's wiring.", "series": ["Sharp joins with Cu(111) (what changes is the other conductor, and with it the match of the lattices)", "Sharp joins with Ti-terminated C49 TiSi2(010) (what changes is the other conductor, and with it the match of the lattices)"], "method": {"structure": "Plane-wave PAW r²SCAN in our DFT code, at 0 K, with a smooth cutoff centred on 450 eV and no spin–orbit coupling. The slab has 150 atoms and 88 Å², with vacuum beyond it and a dipole correction. Its crystals share one plane lattice, at which each bulk was relaxed along the normal. Each lead's outer planes keep that bulk's spacing, and the upper ones move as one block. The rest was relaxed with 10 k-points in the plane and 0.2 eV of Gaussian smearing, with spin. The candidate forms were ranked without spin, and only the lowest few were tried with it.", "search": "The learned potentials PET-MAD-XS and PET-MAD proposed forms, in 360 relaxations and short anneals. Those varied each crystal's translation and twin, and the number of each lead's atoms at its face (by whole formula units), which come from or go to its bulk. 2 of 2 independent searches ended within 0.01 J/m² of PET-MAD's lowest. r²SCAN relaxed 7 forms, and the lowest that kept both leads' crystals whole is given. The faces, their terminations and orientation, and the repeat were chosen, and not searched. The interfaces were kept sharp, so mixing and reaction weren't tried.", "resistance": "Landauer transmission at zero bias between two semi-infinite perfect crystals, from plane-wave PAW DFT in our DFT code, in r²SCAN, PBEsol and LAK (the meta-GGA of Lebeda, Aschebrock and Kümmel), all on one structure. The junction's potential comes from a slab of 356 atoms, with about 15 Å or more of each crystal, k-points that span 38 Å or more, a Gaussian smearing of 0.1 eV and no search for lower electronic states. Each crystal's potential comes from a bulk run of its own. The plane waves fade out smoothly around 450 eV in r²SCAN, 360 eV in PBEsol and 570 eV in LAK. The conductance per area, G, is averaged over the electrons' energies at 300 K, with the atoms at rest, and is summed over 62 inequivalent k-points in r²SCAN, on a fixed mesh of 20×6. With G₁ and G₂ the perfect crystals' ballistic conductances, the specific resistance is 1/G − (1/G₁ + 1/G₂)/2, a formula that takes the arriving electrons' directions to be randomised. 1 fΩ m² is 10⁻¹⁵ Ω m².", "adhesion": "The work of adhesion parts two materials. A bare lead is left with a perfect, pure face, for which any atoms come from or go to its bulk. Each half keeps the stack's plane lattice, and was shaken and relaxed by r²SCAN, with no search for reconstructions. The energies are single points with 20 k-points and 0.15 eV of smearing, extrapolated to none, each with a search for lower electronic states, which tries other magnetic orders in r²SCAN only. PBEsol and RPBE use r²SCAN's structures, scaled evenly to their own mean volume of the two leads."}, "checks_and_errors": {"resistance": "This method missed its lab check. On sharp joins of 27 pairs of elemental metals, the main method differed from the resistances measured in cold, mostly sputtered multilayers by a factor of 1.8 on average, with 16 too high, and several off by over threefold. A magnet counted by a quarter of the sum of its two spins' resistances. Without the 4 pairs that mix most in those samples the mean factor was 1.6. Where two pairs' measurements differ by over 75%, it ordered them rightly 83% of the time. Through a layer of h-BN it was many orders of magnitude under the one measurement, whose transferred sheet may not have been in clean contact. We found no usable measurement for a conducting liner, a residue or a compound's join. As a second code, SIESTA with TBtrans repeated 88 of our smaller junctions in PBEsol, on the same structures and by the same formula. Of those, 53 had a liner or residue, and 81 were drawn at random. It gave no result on 2 more. It hadn't finished 2 more. Our DFT code's whole resistance differed from SIESTA's by a median 1.9%, and by at most 17%.", "adhesion": "Works of adhesion missed our lab check, on 12 similar pairs, nearly all with Cu. Clean cells at 0 K differed from the measurements, most of which were made hot, by 99% of their size on average (10 too high).", "our_tests_of_these_stacks": "In 12 stacks, longer leads with refined k-points moved the resistance by under 4%, but by 9% through graphene. In eight, denser k-points moved the work by under 1%. Relaxing 4 Å more of each lead moved the work by up to 3%, and the resistance by up to 4% in six joins and by 5, 9 and 21% through three crystalline films. In 12 joins drawn at random, a search of twice the effort from another seed found a form over 0.01 J/m² lower once, by 0.02 J/m². Another orientation can change both values far more. ", "limits": "A real join is often rough, mixed or contaminated. A small repeat has no widely spaced misfit dislocations, and fixes the crystals' orientation and strain."}, "layers_in_r²SCAN": {"lower Cu": {"crystal": "fcc", "surface_cells": 16, "principal_strains_in_the_plane_percent": [0.2, -0.5], "strain_along_the_normal_percent": 0.1}, "upper TiSi2": {"crystal": "C49", "axes_of_its_indices_A": [3.5, 13.5, 3.6], "surface_cells": 7, "principal_strains_in_the_plane_percent": [0.5, -0.2], "strain_along_the_normal_percent": -0.1, "least_angle_between_its_closest_rows_and_those_of_the_crystal_below_deg": 0}, "atoms_added_to_the_lower_and_the_upper_lead's_perfect_face": [0, 0]}, "resistance": {"by_method": {"r²SCAN": {"specific_resistance_fOhm_m2": 9.33, "conductance_per_fOhm_m2": 0.08288, "perfect_crystal's_ballistic_conductance_per_fOhm_m2": {"lower Cu": 1.11, "upper TiSi2": 0.219}, "percent_of_channels_reflected": {"lower Cu": 92.6, "upper TiSi2": 62.2}, "percent_that_must_reflect_for_want_of_a_channel_at_the_same_wavevector_of_this_cell": {"lower Cu": 80.0, "upper TiSi2": 0.0}, "change_in_the_resistance_on_every_other_k_point_percent": -0.1}, "PBEsol": {"specific_resistance_fOhm_m2": 9.14, "conductance_per_fOhm_m2": 0.08496, "perfect_crystal's_ballistic_conductance_per_fOhm_m2": {"lower Cu": 1.11, "upper TiSi2": 0.23}, "percent_of_channels_reflected": {"lower Cu": 92.4, "upper TiSi2": 63.0}, "percent_that_must_reflect_for_want_of_a_channel_at_the_same_wavevector_of_this_cell": {"lower Cu": 79.0, "upper TiSi2": 0.0}, "change_in_the_resistance_on_every_other_k_point_percent": -3.5}, "LAK": {"specific_resistance_fOhm_m2": 9.45, "conductance_per_fOhm_m2": 0.08195, "perfect_crystal's_ballistic_conductance_per_fOhm_m2": {"lower Cu": 1.11, "upper TiSi2": 0.217}, "percent_of_channels_reflected": {"lower Cu": 92.6, "upper TiSi2": 62.2}, "percent_that_must_reflect_for_want_of_a_channel_at_the_same_wavevector_of_this_cell": {"lower Cu": 80.0, "upper TiSi2": 0.0}, "change_in_the_resistance_on_every_other_k_point_percent": -2.8}}, "range_across_methods_as_percent_of_their_mean": 3.3, "what_it_adds_to_a_via_of_10_by_10_nm_in_r²SCAN_ohm": 93.3, "specific_resistance_if_the_join_scattered_every_electron_at_random_from_r²SCAN's_leads_fOhm_m2": 2.73}, "adhesion": {"lower Cu | upper TiSi2": {"work_of_adhesion_J_m2": {"r²SCAN": 2.54, "PBEsol": 2.82, "RPBE": 1.97}, "work_functions_of_the_parted_faces_in_r²SCAN_eV": {"lower half": 4.86, "upper half": 3.78}}}, "other_low_forms": [{"r²SCAN_energy_over_the_given_form_J_m2": 0.019, "r²SCAN_specific_resistance_fOhm_m2": 9.38}], "bonds_and_charges_in_r²SCAN": {"lower Cu | upper TiSi2": {"spacing_of_the_two_first_layers_A": 2.15, "their_ranges_of_heights_A": [0.62, 0.22], "pairs_of_the_two_materials": {"Cu-Si": {"shortest_A": 2.41, "within_2.92_A": {"per_nm2": 13.6, "mean_A": 2.54}}, "Cu-Ti": {"shortest_A": 2.45, "within_3.32_A": {"per_nm2": 29.4, "mean_A": 2.79}}}, "atoms_at_the_interface": {"lower Cu": {"Cu": {"atoms": 16, "mean_bader_charge_e": -0.14, "mean_hirshfeld_moment_muB": 0.0}}, "upper TiSi2": {"Ti": {"atoms": 7, "mean_bader_charge_e": 1.28, "mean_hirshfeld_moment_muB": -0.03}, "Si": {"atoms": 2, "mean_bader_charge_e": -0.69, "mean_hirshfeld_moment_muB": 0.0}}}}, "the leads' deeper relaxed planes": {"lower Cu": {"Cu": {"atoms": 32, "mean_bader_charge_e": 0.0, "mean_hirshfeld_moment_muB": 0.0}}, "upper TiSi2": {"Si": {"atoms": 21, "mean_bader_charge_e": -0.63, "mean_hirshfeld_moment_muB": 0.0}, "Ti": {"atoms": 7, "mean_bader_charge_e": 1.28, "mean_hirshfeld_moment_muB": 0.01}}}, "net_bader_charge_e_per_nm2": {"lower Cu": -2.6, "upper TiSi2": 2.6}}, "notes": ["r²SCAN found moments of up to 1.2 μB in the stack and 1.2 μB in the upper half, counting the slab's far faces.", "PBEsol found moments of up to 0.5 μB in the stack and 0.5 μB in the upper half, counting the slab's far faces.", "RPBE found moments of up to 1.0 μB in the stack and 1.0 μB in the upper half, counting the slab's far faces."], "structure": {"about": "The relaxed slab. Its first 32 atoms and its next 28 are perfect crystal, which the lower and the upper lead continue.", "cell_A": [[5.0358, 0.0, 0.0], [-2.6119, 17.5341, 0.0], [0.0, 0.0, 33.0]], "atoms_A": [["Cu", 0.011, 2.947, 8.567], ["Cu", 3.776, 5.138, 8.567], ["Cu", 2.505, 7.33, 8.567], ["Cu", 1.235, 9.522, 8.567], ["Cu", -0.036, 11.714, 8.567], ["Cu", -1.307, 13.906, 8.567], ["Cu", 2.458, 16.097, 8.567], ["Cu", 3.8, 0.755, 8.567], ["Cu", 2.529, 2.947, 8.567], ["Cu", 1.258, 5.138, 8.567], ["Cu", -0.013, 7.33, 8.567], ["Cu", -1.283, 9.522, 8.567], ["Cu", 2.482, 11.714, 8.567], ["Cu", 1.211, 13.906, 8.567], ["Cu", -0.06, 16.097, 8.567], ["Cu", 1.282, 0.755, 8.567], ["Cu", 3.79, 3.683, 6.5], ["Cu", 2.52, 5.875, 6.5], ["Cu", 1.249, 8.067, 6.5], ["Cu", -0.022, 10.259, 6.5], ["Cu", -1.292, 12.45, 6.5], ["Cu", 2.473, 14.642, 6.5], ["Cu", 1.202, 16.834, 6.5], ["Cu", 2.543, 1.492, 6.5], ["Cu", 1.273, 3.683, 6.5], ["Cu", 0.002, 5.875, 6.5], ["Cu", 3.767, 8.067, 6.5], ["Cu", 2.496, 10.259, 6.5], ["Cu", 1.226, 12.45, 6.5], ["Cu", -0.045, 14.642, 6.5], ["Cu", -1.316, 16.834, 6.5], ["Cu", 0.025, 1.492, 6.5], ["Ti", 2.526, 0.393, 23.634], ["Ti", -0.006, 2.898, 23.634], ["Ti", 2.499, 5.403, 23.634], ["Ti", -0.032, 7.908, 23.634], ["Ti", 2.472, 10.412, 23.634], ["Ti", -0.059, 12.917, 23.634], ["Ti", 2.445, 15.422, 23.634], ["Si", -0.073, 15.422, 24.236], ["Si", 0.008, 0.393, 24.236], ["Si", 2.512, 2.898, 24.236], ["Si", -0.019, 5.403, 24.236], ["Si", 2.485, 7.908, 24.236], ["Si", -0.046, 10.412, 24.236], ["Si", 2.459, 12.917, 24.236], ["Si", -1.338, 16.675, 25.815], ["Si", 3.778, 1.645, 25.815], ["Si", 1.247, 4.15, 25.815], ["Si", 3.751, 6.655, 25.815], ["Si", 1.22, 9.16, 25.815], ["Si", -1.312, 11.665, 25.815], ["Si", 1.193, 14.17, 25.815], ["Ti", -1.325, 14.17, 26.417], ["Ti", 1.18, 16.675, 26.417], ["Ti", 1.26, 1.645, 26.417], ["Ti", 3.765, 4.15, 26.417], ["Ti", 1.233, 6.655, 26.417], ["Ti", -1.298, 9.16, 26.417], ["Ti", 1.206, 11.665, 26.417], ["Cu", 1.276, 0.743, 14.911], ["Cu", 0.004, 2.913, 14.812], ["Cu", 3.774, 5.101, 14.875], ["Cu", 2.49, 7.37, 14.78], ["Cu", -1.288, 9.512, 15.136], ["Cu", 2.452, 11.676, 14.788], ["Cu", 1.199, 13.799, 14.519], ["Cu", -0.063, 15.988, 14.772], ["Cu", 3.795, 0.632, 14.675], ["Cu", 2.526, 2.918, 14.831], ["Cu", 1.252, 5.19, 14.696], ["Cu", -0.009, 7.37, 14.768], ["Cu", 1.229, 9.546, 14.528], ["Cu", -0.024, 11.673, 14.791], ["Cu", -1.319, 13.846, 15.142], ["Cu", 2.439, 15.987, 14.759], ["Cu", 2.527, 1.483, 12.721], ["Cu", 1.264, 3.67, 12.73], ["Cu", -0.027, 5.868, 12.697], ["Cu", 3.754, 8.083, 12.74], ["Cu", 2.52, 10.257, 12.656], ["Cu", 1.217, 12.374, 12.602], ["Cu", -0.084, 14.636, 12.661], ["Cu", -1.328, 16.839, 12.754], ["Cu", 0.02, 1.477, 12.716], ["Cu", 3.78, 3.67, 12.723], ["Cu", 2.53, 5.872, 12.701], ["Cu", 1.24, 8.021, 12.641], ["Cu", -0.068, 10.258, 12.657], ["Cu", -1.304, 12.47, 12.767], ["Cu", 2.484, 14.63, 12.657], ["Cu", 1.19, 16.785, 12.636], ["Cu", 1.275, 2.218, 10.645], ["Cu", 0.005, 4.398, 10.639], ["Cu", 3.77, 6.6, 10.631], ["Cu", 2.504, 8.781, 10.62], ["Cu", 1.228, 10.955, 10.591], ["Cu", -0.05, 13.172, 10.622], ["Cu", -1.314, 15.386, 10.62], ["Cu", 0.032, 0.026, 10.63], ["Cu", 3.793, 2.21, 10.641], ["Cu", 2.523, 4.4, 10.639], ["Cu", 1.253, 6.577, 10.616], ["Cu", -0.025, 8.781, 10.624], ["Cu", -1.29, 10.999, 10.617], ["Cu", 2.483, 13.17, 10.617], ["Cu", 1.204, 15.351, 10.603], ["Cu", 2.54, 0.029, 10.633], ["Ti", 3.782, 1.68, 16.963], ["Ti", 1.245, 4.118, 16.971], ["Ti", 3.762, 6.694, 16.996], ["Ti", 1.239, 9.143, 16.947], ["Ti", -1.309, 11.667, 17.041], ["Ti", 1.176, 14.198, 16.942], ["Ti", -1.343, 16.637, 17.004], ["Si", 1.179, 16.7, 16.816], ["Si", 1.261, 1.624, 17.332], ["Si", 3.766, 4.172, 17.308], ["Si", 1.241, 6.64, 16.84], ["Si", -1.286, 9.17, 17.523], ["Si", 1.209, 11.67, 17.081], ["Si", -1.335, 14.163, 17.527], ["Si", 2.601, 0.332, 18.884], ["Si", -0.008, 2.901, 18.987], ["Si", 2.434, 5.461, 18.883], ["Si", 0.077, 7.841, 18.933], ["Si", 2.412, 10.471, 18.979], ["Si", 0.005, 12.863, 18.98], ["Si", 2.334, 15.495, 18.931], ["Ti", -0.124, 15.391, 19.674], ["Ti", 0.049, 0.417, 19.66], ["Ti", 2.512, 2.897, 19.637], ["Ti", -0.054, 5.385, 19.657], ["Ti", 2.538, 7.939, 19.671], ["Ti", -0.07, 10.38, 19.669], ["Ti", 2.485, 12.954, 19.67], ["Si", -1.34, 16.679, 21.619], ["Si", 3.78, 1.646, 21.608], ["Si", 1.246, 4.152, 21.607], ["Si", 3.755, 6.652, 21.617], ["Si", 1.224, 9.156, 21.62], ["Si", -1.311, 11.665, 21.625], ["Si", 1.189, 14.175, 21.621], ["Si", 1.177, 16.678, 21.636], ["Si", 1.268, 1.646, 21.638], ["Si", 3.758, 4.152, 21.636], ["Si", 1.238, 6.653, 21.635], ["Si", -1.293, 9.158, 21.654], ["Si", 1.207, 11.666, 21.648], ["Si", -1.329, 14.173, 21.655]]}, "run_times": ["r²SCAN relaxation of a bulk crystal, in our DFT code (1 atoms): 5 s on 8 vCPUs (AMD EPYC).", "r²SCAN relaxation of a bulk crystal, in our DFT code (6 atoms): 19 s on 16 vCPUs (AMD EPYC).", "r²SCAN relaxation of the bulk crystals on their common plane lattice, in our DFT code (6 atoms): 70 s on 16 vCPUs (AMD EPYC).", "search for the stack's forms with the learned potentials PET-MAD-XS and PET-MAD, 2 runs (150 atoms): 590 to 606 s each on 16 vCPUs (AMD EPYC).", "r²SCAN relaxation of the stack, in our DFT code, 7 runs (147 to 150 atoms): 116 to 146 s each on 32 vCPUs (AMD EPYC).", "r²SCAN single point of a strained bulk crystal, in our DFT code (1 atoms): 140 s on 16 vCPUs (Intel Xeon).", "r²SCAN single point, in our DFT code, 4 runs (150 atoms): 101 to 155 s each on one H100.", "r²SCAN relaxation of the stack, in our DFT code, 2 runs (150 atoms): 26 to 27 s each on one H100.", "r²SCAN relaxation of one of the parted halves, in our DFT code, 3 runs (70 to 80 atoms): 100 to 435 s each on 16 vCPUs (AMD EPYC, Intel Xeon).", "r²SCAN single point, in our DFT code, 3 runs (70 to 80 atoms): 954 to 2,424 s each on 16 vCPUs (Intel Xeon).", "PBEsol relaxation of a bulk crystal, in our DFT code (1 atoms): 5 s on 8 vCPUs (AMD EPYC).", "PBEsol relaxation of a bulk crystal, in our DFT code (6 atoms): 54 s on 16 vCPUs (Intel Xeon).", "PBEsol single point, in our DFT code, 2 runs (70 to 80 atoms): 190 to 307 s each on 16 vCPUs (AMD EPYC).", "RPBE relaxation of a bulk crystal, in our DFT code (1 atoms): 5 s on 8 vCPUs (AMD EPYC).", "RPBE relaxation of a bulk crystal, in our DFT code (6 atoms): 84 s on 16 vCPUs (Intel Xeon).", "RPBE single point, in our DFT code, 2 runs (70 to 80 atoms): 159 to 368 s each on 16 vCPUs (AMD EPYC).", "PBEsol single point, in our DFT code (150 atoms): 32 s on one H100.", "RPBE single point, in our DFT code (150 atoms): 30 s on one H100.", "r²SCAN transmission in our DFT code, 2 runs (356 atoms): 217 to 221 s each on one H100.", "PBEsol transmission in our DFT code (356 atoms): 176 s on one H100.", "LAK transmission in our DFT code (356 atoms): 353 s on one H100."]}